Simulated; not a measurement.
{"formula": "MoSe2", "space_group": "P6_3/mmc", "property": "a dopant's or impurity's charge states, levels and formation energy", "of": {"defect": "V on Mo's site"}, "series": ["Guests on Mo's site in MoSe2 (P6_3/mmc)", "V on Mo's site in different crystals"], "results": {"r²SCAN+rVV10": {"method": {"name": "r²SCAN+rVV10 supercell at one k-point, searched from several starting structures in PBEsol, corrected for its size, and set against HSE06's band edges", "program": "VASP 6.6.1 for the supercells and the alignment of the band edges, and our DFT code for the host's permittivities, gap in HSE06 and competing phases, with our own scripts for the search, the relaxations and the size correction", "known_error": "As it's run here, against 45 measured levels of 3d metals on a site (19 in Si or Ge), this method was 0.21 eV off on average, or 17% of the gap (101% at worst), and mostly too high, where guessing mid-gap is 24% off. Any that it didn't find in the gap (8) count as at its edge. That missed our pass mark, since it often mistook the change from one guest to another. As it's run here, 30 levels of 3d metals were 0.19 eV from measured ones on average, or 22% of their mean depth, and mostly too high. Any that it didn't find in the gap (1) count as at its edge. The tests of the method as it's run here weren't blind: the calculation, and our rules for which values count, were refined after results on those cases had been seen, though nothing was fitted to them. With earlier builds and no larger supercell, a blind test passed our mark on 28 levels of Ti to Cu, nearly all in tetrahedral semiconductors, whose depths were 0.18 eV from measured ones on average (21% of the mean depth), though both in gaps of over 3.5 eV were 0.8 eV too high. Formation energies were checked only for 8 interstitial 3d metals in Si, and were 0.43 eV (16%) from measured ones on average, and mostly too low.", "formation_energies": "They are VASP's, all shifted by under 0.01 eV, which is our DFT code's difference from it on single points at a charge of −1, each with its own elements. That is because VASP's PAW files here are lighter."}, "values": {"host_band_gap_in_HSE06_eV": 1.39, "stable_charges": [0, -1], "transition_levels": [{"charges": "0/-1", "above_valence_band_eV": 0.26, "below_conduction_band_eV": 1.14}], "formation_energy_with_fermi_level_at_valence_band_top_eV": {"+1": 0.62, "0": 0.35, "-1": 0.6}, "formation_energy_with_fermi_level_in_mid_gap_eV": -0.09, "growth_for_these_energies": {"favours_the_defect": "most", "chemical_potentials_from_elements_at_0_K_eV": {"V": -2.57, "Mo": -2.25}, "in_equilibrium_with": ["solid V₂Se₉ from the Materials Project", "solid V₅Se₈ from the Materials Project"]}, "unpaired_electrons": {"0": 1, "-1": 0}}, "bader_charges": {"method": "Bader's partition of r²SCAN+rVV10's density in our DFT code, on VASP's structures and spins, in units of e. They are usually much smaller than formal charges.", "by_the_cell's_charge": {"0": {"guest": 1.33, "atom_that_it_replaces": 1.07, "nearest_neighbours": [{"element": "Se", "count": 6, "mean_charge": -0.59, "in_the_perfect_crystal": -0.53}]}, "−1": {"guest": 1.31, "atom_that_it_replaces": 1.07, "nearest_neighbours": [{"element": "Se", "count": 6, "mean_charge": -0.62, "in_the_perfect_crystal": -0.53}]}}}, "second_code": {"method": "Our DFT code repeated the stable states in r²SCAN+rVV10 as single points on VASP's structures and spins, with its own PAW files and its own energies of the elements. It then searched each for a lower electronic state, with the spin free and the atoms held. The structures, the band edges, any change in a larger supercell and any hydrogen-like estimate are taken from the first calculation, so those aren't checked.", "levels_above_valence_band": {"(0/−1)": {"VASP_eV": 0.26, "dft_eV": 0.26, "difference_as_percent_of_the_gap": 0.4}}, "formation_energy_from_the_elements_in_mid_gap": {"VASP_eV": -0.41, "dft_eV": -0.41, "difference_as_percent": -0.5}, "search_by_charge": {"0": "It found no state more than 0.05 eV lower.", "−1": "It found no state more than 0.05 eV lower."}}}, "HSE06": {"method": {"name": "HSE06 supercell at one k-point, with the atoms relaxed from where r²SCAN+rVV10 left them after a search in PBEsol, and also from where the other hybrid did, and corrected for its size", "program": "Our DFT code, after the semilocal runs in VASP 6.6.1, with our own scripts for the search, the relaxations and the size correction", "known_error": "As it's run here, against 45 measured levels of 3d metals on a site (19 in Si or Ge), this method was 0.18 eV off on average, or 16% of the gap (101% at worst), where guessing mid-gap is 24% off. Any that it didn't find in the gap (7) count as at its edge. That missed our pass mark, since it often mistook the change from one guest to another. As it's run here, 30 levels of 3d metals were 0.18 eV from measured ones on average, or 21% of their mean depth. Any that it didn't find in the gap (5) count as at its edge. The tests of the method as it's run here weren't blind: the calculation, and our rules for which values count, were refined after results on those cases had been seen, though nothing was fitted to them."}, "values": {"host_band_gap_eV": 1.41, "stable_charges": [0, -1], "transition_levels": [{"charges": "0/-1", "above_valence_band_eV": 0.16, "below_conduction_band_eV": 1.25}], "capture_of_a_carrier": {"charge_before": 0, "captures": "electron", "zero_phonon_line_eV": 1.25, "relaxation_energy_eV": 0.01, "mean_phonon_energy_meV": null, "huang_rhys_factor": null, "classical_barrier_to_nonradiative_capture_eV": null, "emission_peak_if_radiative_eV": 1.24, "emission_width_at_300_K_eV": 0.05}}}, "DD-RSH-CAM": {"method": {"name": "DD-RSH-CAM supercell at one k-point, with the atoms relaxed from where r²SCAN+rVV10 left them after a search in PBEsol, and also from where the other hybrid did, and corrected for its size", "program": "Our DFT code, after the semilocal runs in VASP 6.6.1, with our own scripts for the search, the relaxations and the size correction", "known_error": "As it's run here, against 42 measured levels of 3d metals on a site (19 in Si or Ge), this method was 0.23 eV off on average, or 19% of the gap (89% at worst), where guessing mid-gap is 24% off. Any that it didn't find in the gap (7) count as at its edge. That missed our pass mark, since it often mistook the change from one guest to another. It gave no value for 3 more. As it's run here, 27 levels of 3d metals were 0.44 eV from measured ones on average, or 51% of their mean depth. We count that as a miss. Any that it didn't find in the gap (7) count as at its edge. It gave no value for 3 more, which may be the harder ones. The tests of the method as it's run here weren't blind: the calculation, and our rules for which values count, were refined after results on those cases had been seen, though nothing was fitted to them."}, "values": {"host_band_gap_eV": 1.38, "stable_charges": [0, -1], "transition_levels": [{"charges": "0/-1", "above_valence_band_eV": 0.21, "below_conduction_band_eV": 1.17}], "capture_of_a_carrier": {"charge_before": 0, "captures": "electron", "zero_phonon_line_eV": 1.17, "relaxation_energy_eV": 0.01, "mean_phonon_energy_meV": null, "huang_rhys_factor": null, "classical_barrier_to_nonradiative_capture_eV": null, "emission_peak_if_radiative_eV": 1.16, "emission_width_at_300_K_eV": 0.06}}}}, "agreement": "The functionals r²SCAN+rVV10, HSE06 and DD-RSH-CAM agree that this defect can turn negative (an acceptor level), and that it is stable at a charge of 0 and −1. A level counts here however deep it is, and needn't dope the crystal. The one level that can be compared is (0/−1): r²SCAN+rVV10, HSE06 and DD-RSH-CAM put it 19%, 11% and 15% of the way up their gaps, and differ by 8% of the gap. These results aren't independent: the hybrids start from r²SCAN+rVV10's structures and spins, or from each other's, and try no other charge, and r²SCAN+rVV10 takes HSE06's band edges.", "formation_energy_from_the_elements_in_mid_gap": {"about": "The guest comes from its element at 0 K, and any atom that it replaces returns to its own, so no compound limits their chemical potentials. The Fermi level is in the middle of HSE06's gap, and each method has its own lowest charge there. The elements have r²SCAN's structures and magnetic orders in each method, but for weak moments and moves worth under 0.05 eV, and any change that r²SCAN found in a larger supercell is added in each. Unless it's noted otherwise, the r²SCAN and rev-vdW-DF2 values are VASP's, shifted by our DFT code's difference from it on single points in r²SCAN. The HSE06 value comes from the same code and supercells as its levels, with no dispersion forces. The rev-vdW-DF2 value comes from single points in VASP on r²SCAN's structures and spins, at each charge within 0.5 eV of the lowest in r²SCAN. HSE06's and rev-vdW-DF2's formation energies haven't been checked against measurements. HSE06's value rests on elemental Mo and V, and a hybrid is poorly suited to a metal with partly filled d bands.", "r²SCAN+rVV10": {"program": "VASP, shifted towards our DFT code", "charge": -1, "energy_eV": -0.41}, "HSE06": {"program": "our DFT code", "charge": -1, "energy_eV": -0.52, "by_charge_with_fermi_level_at_valence_band_top_eV": {"0": 0.03, "−1": 0.19}}, "rev-vdW-DF2": {"program": "VASP, shifted towards our DFT code", "charge": -1, "energy_eV": -0.35}, "agreement": {"on_the_sign": "they agree", "spread_eV": 0.17, "spread_as_percent_of_the_mean_size": 40}}, "explaining_quantities": {"about": "These are for the first supercell, and the charges that came out stable, except those whose energy is only an estimate. Each functional relaxes from the last one's structure, and stops once it's predicted to gain under 8 meV more (16 in r²SCAN, after its first step), so distances may be a few hundredths of an Å off its own minimum, or still the last one's. One k-point can split bonds that should be equal, by as much as 6% for a soft centre in a narrow gap, and so a splitting of that size doesn't show a real distortion. A guest's move off its site may be false too. Orbitals are Kohn–Sham ones at the supercell's one k-point, which misses the band edges, and count from that functional's own valence-band top with no correction for the cell's charge, so they aren't transition levels. The nearest atoms needn't all be bonded.", "host_band_edges_on_r²SCAN+rVV10's_structure_with_the_mean_potentials_aligned": {"r²SCAN+rVV10": {"valence_band_top_eV": 0.0, "conduction_band_bottom_eV": 0.98}, "HSE06": {"valence_band_top_eV": -0.24, "conduction_band_bottom_eV": 1.15}}, "host_static_permittivity_in_r²SCAN_principal_values": [6.8, 16.4, 16.4], "r²SCAN+rVV10": {"moments_and_shares": "within VASP's atomic spheres", "nearest_atoms_of_the_replaced_atom_Å": {"Se": [2.52, 2.52, 2.53, 2.53, 2.53, 2.53]}, "by_charge": {"0": {"no_atom_moved_in_this_functional": true, "nearest_atoms_Å": {"Se": [2.46, 2.47, 2.48, 2.48, 2.48, 2.48]}, "guest_off_its_site_Å": 0.01, "largest_move_of_a_host_atom_Å": 0.06, "the_cell's_moment_μB": 1, "moment_on_the_guest_μB": 0.33, "highest_filled_orbital": {"eV": -0.19, "percent_on_the_guest": 9}, "lowest_empty_orbital": {"eV": 0.0, "percent_on_the_guest": 11}}, "-1": {"no_atom_moved_in_this_functional": true, "nearest_atoms_Å": {"Se": [2.47, 2.47, 2.48, 2.48, 2.48, 2.48]}, "guest_off_its_site_Å": 0.0, "largest_move_of_a_host_atom_Å": 0.06, "the_cell's_moment_μB": 0, "highest_filled_orbital": {"eV": 0.06, "percent_on_the_guest": 13}, "lowest_empty_orbital": {"eV": 1.3, "percent_on_the_guest": 2}}}}, "HSE06": {"moments_and_shares": "Hirshfeld's and Voronoi's, in our DFT code", "nearest_atoms_of_the_replaced_atom_Å": {"Se": [2.51, 2.51, 2.51, 2.51, 2.52, 2.52]}, "by_charge": {"0": {"no_atom_moved_in_this_functional": true, "nearest_atoms_Å": {"Se": [2.45, 2.45, 2.47, 2.47, 2.47, 2.47]}, "guest_off_its_site_Å": 0.01, "largest_move_of_a_host_atom_Å": 0.06, "the_cell's_moment_μB": 1, "moment_on_the_guest_μB": 0.61, "highest_filled_orbital": {"eV": -0.26, "percent_on_the_guest": 6}, "lowest_empty_orbital": {"eV": 0.29, "percent_on_the_guest": 9}}, "-1": {"no_atom_moved_in_this_functional": true, "nearest_atoms_Å": {"Se": [2.46, 2.46, 2.47, 2.47, 2.47, 2.47]}, "guest_off_its_site_Å": 0.0, "largest_move_of_a_host_atom_Å": 0.06, "the_cell's_moment_μB": 0, "highest_filled_orbital": {"eV": 0.05, "percent_on_the_guest": 11}, "lowest_empty_orbital": {"eV": 1.7, "percent_on_the_guest": 0}}}}, "DD-RSH-CAM": {"moments_and_shares": "Hirshfeld's and Voronoi's, in our DFT code", "nearest_atoms_of_the_replaced_atom_Å": {"Se": [2.51, 2.51, 2.52, 2.52, 2.52, 2.52]}, "by_charge": {"0": {"nearest_atoms_Å": {"Se": [2.46, 2.46, 2.49, 2.49, 2.49, 2.49]}, "guest_off_its_site_Å": 0.01, "largest_move_of_a_host_atom_Å": 0.04, "the_cell's_moment_μB": 1, "moment_on_the_guest_μB": 1.34, "highest_filled_orbital": {"eV": -0.28, "percent_on_the_guest": 4}, "lowest_empty_orbital": {"eV": 0.36, "percent_on_the_guest": 7}}, "-1": {"nearest_atoms_Å": {"Se": [2.47, 2.47, 2.48, 2.48, 2.48, 2.48]}, "guest_off_its_site_Å": 0.01, "largest_move_of_a_host_atom_Å": 0.04, "the_cell's_moment_μB": 0, "moment_on_the_guest_μB": 1.33, "highest_filled_orbital": {"eV": 0.09, "percent_on_the_guest": 6}, "lowest_empty_orbital": {"eV": 1.53, "percent_on_the_guest": 16}}}}}, "structure": {"host": {"relaxed_in": "r²SCAN+rVV10", "relaxed_by": "our DFT code", "cell": {"a": 3.305, "c": 13.093}, "sites": [["Mo", "2c", "1/3", "2/3", 0.25], ["Se", "4f", "1/3", "2/3", 0.6234]], "starting_structure": "a calculated one from the Materials Project"}, "defect_in_r²SCAN+rVV10": {"supercell_vectors_Å": [[9.916, 0.0, 0.0], [4.958, 8.588, 0.0], [0.0, 0.0, 13.093]], "the_16_nearest_atoms_from_the_guest_by_charge_Å": {"0": [["Se", -1.61, -0.93, 1.62], ["Se", -1.61, -0.93, -1.62], ["Se", 1.63, -0.93, 1.62], ["Se", 1.63, -0.93, -1.62], ["Se", 0.01, 1.88, -1.62], ["Se", 0.01, 1.88, 1.62], ["Mo", -3.31, 0.0, 0.0], ["Mo", -1.65, -2.87, 0.0], ["Mo", -1.65, 2.88, 0.0], ["Mo", 1.66, -2.87, 0.0], ["Mo", 3.32, 0.0, 0.0], ["Mo", 1.66, 2.87, 0.0], ["Se", 0.01, -3.81, 1.65], ["Se", 0.01, -3.81, -1.65], ["Se", -3.29, 1.92, 1.65], ["Se", -3.29, 1.92, -1.65]], "-1": [["Se", -1.61, -0.93, 1.62], ["Se", -1.61, -0.93, -1.62], ["Se", 1.62, -0.93, -1.63], ["Se", 1.62, -0.93, 1.63], ["Se", 0.0, 1.88, 1.63], ["Se", 0.0, 1.88, -1.63], ["Mo", -1.66, 2.87, 0.0], ["Mo", 1.66, -2.87, 0.0], ["Mo", 3.32, 0.0, 0.0], ["Mo", 1.66, 2.87, 0.0], ["Mo", -3.32, 0.0, 0.0], ["Mo", -1.66, -2.87, 0.0], ["Se", 0.01, -3.81, 1.65], ["Se", 0.01, -3.81, -1.65], ["Se", -3.3, 1.91, 1.65], ["Se", -3.3, 1.91, -1.65]]}}}, "notes": {"on all the methods": ["Charges from +1 to −1 were calculated, in a supercell of 54 atoms whose images lie 9.9 Å apart. There, at one mean-value k-point, away from Γ, VASP relaxed 27 defect structures with PBEsol, and then, with r²SCAN+rVV10, the best at each charge that the defect held. A relaxation stops, often at its first step in the second functional, once it is predicted to gain under 4 meV more in the first or 8 meV in the second (16 after its first step), and that gain is counted. One that runs out of steps may have up to 50 meV left. The size correction (after Kumagai and Oba) uses a static permittivity of 6.8 to 16.4 by axis. That correction takes the crystal as uniform, and served for the search's comparisons of sites, structures and spins in PBEsol and r²SCAN+rVV10, and for relaxation energies. For the formation energies and levels it was then replaced, in each functional and supercell, by a like correction for a Gaussian charge in a stack of dielectric slabs, one for each layer, with 0.6 Å of vacuum between them and the same overall permittivities. That includes a dipole across the nearest gap between layers, whose size was matched to the far atoms' potentials. None of the tests against measurements used the slabs. Of the structures in PBEsol, 12 began from random distortions, at charges of +1, 0 and −1. Where PBEsol left other forms near the best there, the lowest few were relaxed in r²SCAN+rVV10 too. That stage found no clearly lower state that is counted.", "With r²SCAN+rVV10, VASP also ran the states that are stable or nearly so in a larger supercell, of 114 atoms whose images lie 14.4 Å apart, but at a charge of 0, a carrier that was held in the first cell didn't stay localised there by our test, which can be too strict. So they all keep the first cell's energies, of which that state's is less sure than usual.", "Only the nearest neighbours are listed, so longer bonds may be left out.", "Every value leaves out spin–orbit coupling, which in r²SCAN+rVV10 hardly changes the host's gap.", "The host was relaxed with its symmetry kept. On a coarser k-mesh that both codes took, VASP's gap with the supercell's PAW files differs from our DFT code's in HSE06 by −0.001 eV (−0.1%), and in DD-RSH-CAM by +0.014 eV (+1.0%).", "DD-RSH-CAM's share of exact exchange comes from the electronic permittivity in r²SCAN, and wasn't made self-consistent. Fitted to the screening in the random-phase approximation on r²SCAN's bands, its inverse range is 1.35 Å⁻¹.", "The search can still miss a lower structure. In 91 settled defects of a random sample, twelve further random starting structures at each charge that they held lowered the least energy at some Fermi level by over 0.1 eV in 11, in r²SCAN's first supercell. The median of those falls was 0.4 eV (17% of the gap), and the largest 1.9 eV. Counting unstable charges too, 27 of 424 states fell by over 0.1 eV. This record's values include no such further random structures.", "These energies are the first supercell's alone, at one k-point. ", "To scale any error here, 0.1 eV is 7.2% of this crystal's gap in HSE06. The tests and other runs of ours that the methods' notes cite mostly used earlier builds of the programs."], "on r²SCAN+rVV10": ["Aligned by the mean electrostatic potential, HSE06's valence-band top lies 0.24 eV below r²SCAN+rVV10's, and its conduction-band bottom 0.18 eV above r²SCAN+rVV10's, whose gap is 0.98 eV with the supercell's settings. Unless it is said below, a deep level stays put while those edges move, so its depth changes by that edge's shift.", "Where one more hole or electron leaves the structure and the other spins much as they were, the number of such carriers that are taken to move with their band edge grows by at most one, and beyond the stable charges it doesn't fall. ", "No positive state was found to be stable in the gap (though the crossing (+1/0) lies only 0.28 eV inside the valence band).", "At a charge of 0, with one unpaired electron and 33% of the atoms' spin on one V, it has 6 Se at 2.48 Å, where Mo had 6 Se at 2.53 Å. At a charge of −1, it has 6 Se at 2.48 Å, where Mo had 6 Se at 2.53 Å.", "The following capture's numbers are only for information, and aren't settled, since a carrier didn't stay localised in the larger supercell. At a charge of 0 the defect can capture an electron from the conduction-band bottom, which frees 1.14 eV. The atoms then move, by 0.4 amu^½ Å in mass-weighted distance, and give 0.01 eV to phonons, so the emission peaks at 1.13 eV. They relax too little within the cell for the phonons' energy to be told from noise, but by a classical estimate the band is 0.05 eV wide at half its height at 300 K. The two states' parabolas cross 31.8 eV up, which is the classical barrier to capture without light. Any error in HSE06's gap passes into these energies.", "Each layer's mean position in its plane was held, since in a supercell one defect can make whole layers slide, as it couldn't in a large crystal. Where V has a partly filled d or f shell, its levels are less sure, since r²SCAN misplaces such a shell.", "With the Fermi level less than 0.79 eV below the conduction-band bottom its energy is below zero, so it would form until it had pushed the Fermi level back.", "At a charge of +1, where it isn't stable, the last carriers may be the band's own, which only so small a cell holds near the defect.", "The chemical potentials rest on energies at 0 K in r²SCAN+rVV10, by our DFT code, of the elements, the host and any competing phases, each relaxed within its symmetry and searched for lower magnetic states in small cells. Those phases were picked from lists of known and predicted crystals by earlier calculations and learned potentials' estimates, so one may have been missed. Unmeasured cells that seem to be only the host with a little of the guest weren't counted.", "The potentials depend on a compound of which our lists have no measured structure. If it isn't really so stable, the defect would usually cost less."], "on HSE06": ["Our DFT code then relaxed the perfect cell and five of the defect's structures in HSE06, on the same lattice but without dispersion forces. The perfect cell's atoms moved by up to 0.02 Å, which gained 0.16 eV, and the defect's structures were given the same moves beforehand. The valence-band top and the gap of 1.41 eV are HSE06's by our DFT code for the crystal's own cell, whose atoms were relaxed likewise, but on a k-mesh and with its symmetry kept. That widened the gap by 0.02 eV.", "At each structure's end our DFT code searched for a lower electronic state, with the net spin free. The atoms were held in that search, so it can miss a state that is lower only once they have moved. For the states that count it found none more than 0.03 eV lower.", "At a charge of −1 the defect was also relaxed from the structure and spin that it has in DD-RSH-CAM, which gave no clearly lower state that it holds tightly.", "As the Fermi level rises through the gap, the defect's charge goes from 0 to −1. (0/−1) lies 0.16 eV above the valence-band top and 1.25 eV below the conduction-band bottom. No positive state was found to be stable in the gap (though the crossing (+1/0) lies only 0.22 eV inside the valence band).", "Counting from the valence-band top, the study from r²SCAN+rVV10's energies, in HSE06's gap of 1.39 eV on r²SCAN's structure, has (0/−1) at 0.26 eV.", "At a charge of 0, with one unpaired electron and 53% of the atoms' spin on one V, it has 6 Se at 2.46 Å, where Mo had 6 Se at 2.51 Å. At a charge of −1, it has 6 Se at 2.46 Å, where Mo had 6 Se at 2.51 Å.", "The defect's own relaxation in HSE06 gained 0.00 eV at +1, 0.00 eV at 0 and 0.00 eV at −1.", "At a charge of 0 the defect can capture an electron from the conduction-band bottom, which frees 1.25 eV. The atoms then move, by 0.4 amu^½ Å in mass-weighted distance, and give 0.01 eV to phonons, so the emission peaks at 1.24 eV. They relax too little within the cell for the phonons' energy to be told from noise, but by a classical estimate the band is 0.05 eV wide at half its height at 300 K. The two states' parabolas cross 38.7 eV up, which is the classical barrier to capture without light. Any error in HSE06's gap passes into these energies. This isn't the light of a transition within V's own d or f shells, which wasn't calculated. With so little relaxation the barrier can't be told from noise either. This hybrid's light, as it's calculated here, wasn't checked against measurement. In r²SCAN+rVV10 a carrier at a charge of 0 didn't stay localised in the larger supercell. The hybrid wasn't run there, so the first cell's small size may be what holds its own, and this capture's numbers are less sure. This capture's relaxation rests on one k-point in the first supercell, and has no usable check on more. ", "Each layer's mean position in its plane was held, since in a supercell one defect can make whole layers slide, as it couldn't in a large crystal. Where V has a partly filled d or f shell, its levels are less sure, since its starting structures and spins come from semilocal functionals, and a hybrid too can misplace such a shell."], "on DD-RSH-CAM": ["Our DFT code then relaxed the perfect cell and five of the defect's structures in DD-RSH-CAM, on the same lattice but without dispersion forces. The perfect cell's atoms moved by up to 0.02 Å, which gained 0.14 eV, and the defect's structures were given the same moves beforehand. The valence-band top and the gap of 1.38 eV are DD-RSH-CAM's by our DFT code for the crystal's own cell, whose atoms were relaxed likewise, but on a k-mesh and with its symmetry kept. That widened the gap by 0.02 eV. DD-RSH-CAM's share of exact exchange falls from 100% at short range to 8% at long range, which is the inverse of the crystal's electronic permittivity, and is half way between at 0.4 Å. Where a band edge is made of d levels whose shell isn't full, DD-RSH-CAM's gap can be far too wide: by 1 to 3 eV in the monoxides from MnO to NiO (Liu et al., 2020, J. Phys.: Condens. Matter 32, 015502). In our tests it is 0.7 eV too wide in TiO₂, whose shell is empty, and in LiCoO₂, whose cobalt has no moment, it is 6.5 eV where HSE06 gives 4.2.", "At each structure's end our DFT code searched for a lower electronic state, with the net spin free. The atoms were held in that search, so it can miss a state that is lower only once they have moved. At a charge of −1 the state that counts is that search's, with opposed moments and no net spin, and lies 0.11 eV below the state with no net spin from which the search began, which is part of its gain on relaxing.", "At a charge of −1 the defect was also relaxed from the structure and spin that it has in HSE06, which gave no clearly lower state that it holds tightly.", "As the Fermi level rises through the gap, the defect's charge goes from 0 to −1. (0/−1) lies 0.21 eV above the valence-band top and 1.17 eV below the conduction-band bottom. No positive state was found to be stable in the gap (though the crossing (+1/0) lies only 0.20 eV inside the valence band).", "Counting from the valence-band top, the study from r²SCAN+rVV10's energies, in HSE06's gap of 1.4 eV, has (0/−1) at 0.26 eV. That puts (0/−1) 1.14 eV below HSE06's conduction-band bottom.", "At a charge of 0, with one unpaired electron and 51% of the atoms' spin on one V, it has 6 Se at 2.46 to 2.49 Å, where Mo had 6 Se at 2.51 Å. At a charge of −1, it has 6 Se at 2.48 Å, where Mo had 6 Se at 2.51 Å.", "The defect's own relaxation in DD-RSH-CAM gained 0.03 eV at +1, 0.03 eV at 0 and 0.12 eV at −1.", "At a charge of 0 the defect can capture an electron from the conduction-band bottom, which frees 1.17 eV. The atoms then move, by 0.4 amu^½ Å in mass-weighted distance, and give 0.01 eV to phonons, so the emission peaks at 1.16 eV. They relax too little within the cell for the phonons' energy to be told from noise, but by a classical estimate the band is 0.06 eV wide at half its height at 300 K. The two states' parabolas cross 27.9 eV up, which is the classical barrier to capture without light. Any error in DD-RSH-CAM's gap passes into these energies. This isn't the light of a transition within V's own d or f shells, which wasn't calculated. With so little relaxation the barrier can't be told from noise either. This hybrid's light, as it's calculated here, wasn't checked against measurement. In r²SCAN+rVV10 a carrier at a charge of 0 didn't stay localised in the larger supercell. The hybrid wasn't run there, so the first cell's small size may be what holds its own, and this capture's numbers are less sure. This capture's relaxation rests on one k-point in the first supercell, and has no usable check on more. ", "Each layer's mean position in its plane was held, since in a supercell one defect can make whole layers slide, as it couldn't in a large crystal. Where V has a partly filled d or f shell, its levels are less sure, since its starting structures and spins come from semilocal functionals, and a hybrid too can misplace such a shell."]}, "run_times": ["HSE06 single point, with a search for lower states, in our DFT code, 2 runs (54 atoms): 208 to 1,041 s each on 8 vCPUs (Intel Xeon).", "HSE06 relaxation, with a search for lower states, in our DFT code, 6 runs (54 atoms): 702 to 1,891 s each on 8 vCPUs (AMD EPYC, Intel Xeon).", "HSE06 band edges of the host in our DFT code, 2 runs (6 atoms): 7 to 11 s each on 16 vCPUs (Intel Xeon).", "HSE06 relaxation of the host's own cell in our DFT code (6 atoms): 10 s on 8 vCPUs (AMD EPYC).", "DD-RSH-CAM single point, with a search for lower states, in our DFT code, 2 runs (54 atoms): 1,826 to 2,333 s each on 8 vCPUs (Intel Xeon).", "DD-RSH-CAM relaxation, with a search for lower states, in our DFT code, 5 runs (54 atoms): 791 to 4,326 s each on 8 vCPUs (AMD EPYC, Intel Xeon).", "DD-RSH-CAM band edges of the host in our DFT code, 2 runs (6 atoms): 12 to 14 s each on 16 vCPUs (Intel Xeon).", "DD-RSH-CAM relaxation of the host's own cell in our DFT code (6 atoms): 13 s on 8 vCPUs (AMD EPYC).", "HSE06 single point of a reference in our DFT code, 2 runs (1 atoms): 14 to 25 s each on 8 vCPUs (AMD EPYC).", "r²SCAN+rVV10 single point, with a search for lower states, in our DFT code, 3 runs (54 atoms): 124 to 137 s each on 8 vCPUs (AMD EPYC, Intel Xeon).", "r²SCAN+rVV10 single point of a reference in our DFT code, 2 runs (1 atoms): 3 to 4 s each on 8 vCPUs (AMD EPYC)."]}